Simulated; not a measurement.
{"formula": "ScTaRu2", "space_group": "Fm-3m", "property": "orbital make-up of the electronic states", "method": {"name": "r²SCAN, with Löwdin's projections of the states", "program": "our DFT code", "known_error": "In our tests on 61 crystals, our DFT code and VASP agreed within 0.05 eV on a centre and 1 point on a share nine times in ten, but another choice of orbitals often changes a share by 10 to 60% of itself, and typically moves a centre by 0.1 eV, or by 0.3 for an early metal's d and 0.7 for a metal's p."}, "notes": ["Our DFT code projects the states on free atoms' orbitals, made orthogonal by Löwdin's method, and our own script averages over energy, so counts and shares are approximate.", "A shell's centre is the mean energy of the middle 80% of its filled states, over all its element's atoms, and its marks are the means around their 10% and 90% points. Its count includes its share of the bonds, so a formally empty shell has one too.", "Energies are from the Fermi level, and states are counted down to −12 eV, or −17 for Sc 3d and Ta 5d. A shell may have gaps between its marks, so its centre is a mean and needn't be a level. Weight in a distant band can pull a mark far out, and the centre too.", "Densities of states are of both spins, and are converged to about 5%, except beside narrow peaks and in dips. Those at the Fermi level are averaged over about 0.1 eV, so beside a steep edge they take in its tail.", "The rest of the states lies in shells that aren't named, such as most elements' outer s, or in no orbital, as between the atoms. Most metals' empty p shells aren't projected on, so their neighbours' counts and shares take in part of that weight.", "The d shell of Sc is wide enough to take in part of the neighbours' states, so its weight in the filled states and at the Fermi level can be too high.", "These states are calculated without spin–orbit coupling, which would split Ta 5d."], "structure": {"cell": {"a": 6.329}, "sites": [["Sc", "4a", 0, 0, 0], ["Ta", "4b", 0.5, 0.5, 0.5], ["Ru", "8c", 0.25, 0.25, 0.25]], "relaxed_in": "r²SCAN", "starting_structure": "a calculated one from the Materials Project"}, "values": {"filled_shells": {"Sc 3d": {"electrons_per_atom": 1.8, "centre_eV": -2.91, "lower_mark_eV": -4.9, "upper_mark_eV": -1.2}, "Ta 5d": {"electrons_per_atom": 3.7, "centre_eV": -3.26, "lower_mark_eV": -4.7, "upper_mark_eV": -1.2}, "Ru 4d": {"electrons_per_atom": 7.4, "centre_eV": -3.03, "lower_mark_eV": -4.6, "upper_mark_eV": -1.6}}, "states_at_the_fermi_level_per_eV_per_atom": 0.099, "mean_states_per_eV_per_atom_in_ranges_from_the_fermi_level": {"−1.5 to 0 eV": 0.44, "−0.3 to 0 eV": 0.089, "0 to 0.3 eV": 0.19, "0 to 1.5 eV": 0.93}, "shares_at_the_fermi_level_percent": {"Ru 4d": 42, "Ta 5d": 22, "Sc 3d": 14, "the rest": 23}, "states_at_the_fermi_level_per_eV_per_atom_of_its_element": {"Sc 3d": 0.054, "Ta 5d": 0.086, "Ru 4d": 0.082}}, "ground_state": {"method": "r²SCAN", "program": "our DFT code", "energy_above_hull_meV_per_atom": 0, "magnetic_order": "none"}, "notes_on_the_results": {"notes": ["Within 1.5 eV of the Fermi level the density of states, per eV and atom and averaged over about 0.1 eV, is highest (1.60) at +1.10 eV. Within 1.5 eV of the Fermi level it is lowest (0.068) at −0.10 eV.", "The remaining notes are on the crystal's structure and ground state.", "An estimate puts this formula's other structure higher. It rests on a stored DFT result in ABINIT's r²SCAN, shifted by a fit to the scale of our DFT code's r²SCAN. Only the shift depends on a structure that a learned potential relaxed."]}, "run_times": {"this_property": ["Our DFT code, r²SCAN single point with density of states (4 atoms, 10×10×10 k-mesh, 18×18×18 k-mesh for the density of states): 14 s on 4 vCPUs (AMD EPYC)."]}}